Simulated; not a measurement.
{"formula": "RbSeH·H2O", "space_group": "Cmc2_1", "property": "relaxed structure and formation energy", "method": {"name": "r²SCAN+rVV10", "program": "dft", "known_error": "On layered crystals in our tests, it missed measured formation enthalpies by 0.08 eV per atom and volumes by 1.9% on average. Its competing phases and elements may have used any of our builds. Put on one zero, their energies agreed within 0.13 meV per atom in nine of ten, but about one magnetic run in fifty ended in another state."}, "notes": ["DFT took every step of the relaxation. No distortion of lower symmetry was looked for, except any that an order of spins or orbitals brings, so the crystal may be unstable against one.", "The hull is built from a list of measured and predicted phases of these elements, in the same method. Most of those were relaxed by a learned potential and then loosely by DFT, which in a few left the potential's cell as it was.", "The formation energy leaves out zero-point energy, which matters with so much hydrogen.", "A label such as H1 counts that element's sites, in the structure's order.", "Our list of phases has no other structure of this formula, so none was compared.", "The gap in r²SCAN+rVV10 is typically 20 to 30% too narrow, by our tests."], "structure": {"cell": {"a": 4.932, "b": 12.561, "c": 6.688}, "sites": [["Rb", "4a", 0, 0.1428, 0], ["O", "4a", 0, 0.2127, 0.4347], ["H", "4a", 0, 0.3959, 0.2682], ["H", "8b", 0.155, 0.1665, 0.471], ["Se", "4a", 0, 0.4403, 0.0651]], "relaxed_in": "r²SCAN+rVV10", "before_relaxation": {"source": "a calculated one, made by putting other elements into a structure from the Materials Project or the Crystallography Open Database and relaxing it with the learned potential PET-OMat", "space_group": "Cmc2_1", "cell": {"a": 5.035, "b": 12.715, "c": 7.156}, "sites": [["Rb", "4a", 0, 0.1344, 0], ["O", "4a", 0, 0.2118, 0.3976], ["H", "4a", 0, 0.3832, 0.2143], ["H", "8b", 0.1543, 0.1674, 0.4381], ["Se", "4a", 0, 0.4351, 0.0282]]}}, "values": {"formation_energy_eV_per_atom": -0.929, "energy_above_hull_meV_per_atom": 25, "cohesive_energy_eV_per_atom": 3.16, "band_gap_eV": 3.49, "gap_is_direct": true, "least_direct_gap_eV": 3.49, "density_g_per_cm3": 2.94, "volume_Å3_per_atom": 17.26, "magnetic_order": "none", "dimensions_of_bonding": 3, "is_polar": true, "nearest_neighbours_Å": {"O–H": 0.99, "H–Se": 1.47, "Rb–O": 3.04}, "neighbours": {"Rb": "3 O (1 at 3.04 and 2 at 3.09 Å) and 2 Se at 3.57 Å [1 more Se at 3.76 Å]", "O": "2 H at 0.99 Å (101° apart) and 3 Rb (1 at 3.04 and 2 at 3.09 Å)", "H1": "1 Se at 1.47 Å, facing 1 O at 2.56 Å (Se–H···O 138°)", "H2": "1 O at 0.99 Å, facing 1 Se at 2.26 Å (O–H···Se 178°)", "Se": "1 H at 1.47 Å and 2 Rb at 3.57 Å (Rb–Se–Rb 87°)"}, "lowest_mixture_of_other_formulas": [{"formula": "H2O", "space_group": "R-3", "share_of_atoms": 0.5, "formation_energy_eV_per_atom": -1.067, "structure_is_from": "the Materials Project"}, {"formula": "RbSeH", "space_group": "I4/m", "share_of_atoms": 0.5, "formation_energy_eV_per_atom": -0.84, "structure_is_from": "our own calculations"}], "energy_above_that_mixture_meV_per_atom": 25}, "notes_on_the_results": {"notes": ["The strongest bonds, judged by their lengths, form a three-dimensional network only if contacts that aren't among the listed neighbours are counted too, of which the shortest is Rb–Se at 3.76 Å.", "The formation energy is relative to bcc Rb, O₂ molecules, H₂ molecules and trigonal Se.", "No moments survive from a start with parallel spins.", "The band gap is direct, at Γ."]}, "run_times": {"relaxation_and_ground_state": ["r²SCAN+rVV10 single point, 4 runs (12 atoms): from 15 s to 19 s (both of those: 48 k-points, spin-polarised) on 4 vCPUs (Intel Xeon), summing to 68 s.", "r²SCAN+rVV10 relaxation, 3 runs (12 atoms): from 12 s (24 k-points, 6 steps) to 27 s (48 k-points, 11 steps) on 4 vCPUs (Intel Xeon), summing to 56 s.", "r²SCAN+rVV10 single point with band energies (12 atoms, 48 k-points, bands at 71 k-points): 11 s on 16 vCPUs (Intel Xeon).", "r²SCAN+rVV10 single point with band energies (12 atoms, 48 k-points, bands at 4 k-points): 17 s on 4 vCPUs (Intel Xeon).", "Together these used 12 vCPU-minutes."]}}